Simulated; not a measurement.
{"formula": "SnGeSiO6", "space_group": "P312", "property": "dielectric response", "method": {"name": "r²SCAN perturbation theory, at 0 K", "program": "dft", "known_error": "In our tests against measurements, in r²SCAN, electronic permittivities of main-group and closed-shell compounds were typically 4% too high (65 crystals), and static ones under 20 were 4% off (85, mostly measured at room temperature)."}, "notes": ["The indices and the reflectance, at normal incidence, hold well below the gap and above the vibrations, and the polarisability is by Clausius and Mossotti's relation. A single permittivity is a mean over directions, and the single index and the reflectance follow from the mean electronic permittivity. The principal indices are listed lowest first, and the birefringence is their spread.", "Tensors have x along a and y in the plane of a and b, and a Born tensor is that of the atom at its site's listed position, with a row for each direction of the field.", "The listed frequencies are harmonic, at Γ and transverse, with each degenerate set given once. Stability away from Γ wasn't calculated.", "The static permittivity is for a cell that keeps its shape, so it leaves out any part from a piezoelectric strain.", "The values leave out spin–orbit coupling.", "The remaining notes are on the crystal's structure and ground state.", "The gap in r²SCAN is typically 20 to 30% too narrow, by our tests."], "values": {"static_permittivity": 11.5, "electronic_permittivity": 3.84, "ionic_permittivity": 7.67, "refractive_index": 1.96, "principal_refractive_indices": [1.938, 1.971, 1.971], "birefringence": 0.033, "reflectance_below_the_gap": 0.105, "electronic_polarisability_Å3_per_formula_unit": 10.0, "static_permittivity_tensor": [[11.2, 0, 0], [0, 11.2, 0], [0, 0, 12.1]], "electronic_permittivity_tensor": [[3.88, 0, 0], [0, 3.88, 0], [0, 0, 3.76]], "born_charges_e": [{"site": "Sn", "mean": 4.55, "tensor": [[4.41, 0, 0], [0, 4.41, 0], [0, 0, 4.83]]}, {"site": "Ge", "mean": 4.0, "tensor": [[4.23, 0, 0], [0, 4.23, 0], [0, 0, 3.54]]}, {"site": "Si", "mean": 3.9, "tensor": [[4.14, 0, 0], [0, 4.14, 0], [0, 0, 3.41]]}, {"site": "O", "mean": -2.07, "tensor": [[-2.07, -0.04, 0.67], [0, -2.19, 0.03], [0.64, 0.02, -1.96]]}], "infrared_active_frequencies_cm-1": [217, 235, 249, 341, 402, 461, 501, 536, 600, 625, 640, 642, 756], "permittivity_that_each_adds": [1.85, 0.01, 0.87, 0.71, 1.24, 0.02, 0.08, 0.14, 1.8, 0.39, 0.51, 0.05, 0.0], "other_optical_frequencies_cm-1": [508, 716, 785], "highest_polar_longitudinal_frequency_cm-1": 852}, "structure": {"cell": {"a": 4.762, "c": 4.398}, "sites": [["Sn", "1a", 0, 0, 0], ["Ge", "1d", "1/3", "2/3", 0.5], ["Si", "1f", "2/3", "1/3", 0.5], ["O", "6l", 0.3647, 0.0139, 0.7259]], "relaxed_in": "r²SCAN", "starting_structure": "a calculated one from the Alexandria database"}, "ground_state": {"method": "r²SCAN", "program": "dft", "energy_above_hull_meV_per_atom": 63, "magnetic_order": "none"}, "notes_on_the_results": {"notes": ["Of the 7.67 that the ions add to the mean permittivity, 1.85 comes from the vibration at 217 cm⁻¹ (kinetic energy 52% O and 44% Sn), 1.80 from that at 600 cm⁻¹ (52% Si and 48% O) and 1.24 from that at 402 cm⁻¹ (79% O and 21% Ge). The polar vibrations' mean frequency, weighted by what each adds and taken over inverse squares, is 319 cm⁻¹.", "The lowest optical vibration's kinetic energy is 52% O and 44% Sn, and the highest one's 100% O."]}, "run_times": {"this_property": ["r²SCAN DFPT Γ-point phonons, permittivity and Born charges with their ground state (9 atoms, 150 k-points, further k-points of its own for the field's response): 43 s on 16 vCPUs (Intel Xeon)."]}}